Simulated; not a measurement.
{"formula": "Sc2Ni3", "space_group": "Immm", "property": "Bader charges", "method": {"name": "r²SCAN, with Bader's analysis of the density", "program": "our DFT code", "known_error": "In our tests on over 100 crystals, our DFT code's and VASP's mean charges of an element differed by 0.01 e in the median, and by about 0.3 e at most, in perchlorates, where our DFT code's match a calculation with all the electrons."}, "notes": ["Sites are numbered by element in the order of the structure's list, and are given only where an element's atoms differ by 0.05 e or more.", "A Bader charge is not an oxidation state: in a salt it's usually smaller, and in an alloy it also counts how the atoms share the space.", "Our own script averages the atoms' charges, and gives any maximum of the density on a bond between two like atoms of a non-metal or metalloid to those atoms.", "Electrons between the atoms, as in an electride, count as an atom's unless the density has a maximum there."], "caution": "The crystal's structure or ground state is in some doubt; see the notes after the results.", "structure": {"cell": {"a": 4.009, "b": 4.948, "c": 7.507}, "sites": [["Sc", "4i", 0, 0, 0.2983], ["Ni", "2b", 0, 0.5, 0.5], ["Ni", "4g", 0, 0.2632, 0]], "relaxed_in": "r²SCAN", "starting_structure": "a calculated one from the Alexandria database"}, "values": {"mean_charges_e": {"Sc": 1.52, "Ni": -1.01}, "charges_of_unlike_sites_e": {"Ni1": -0.87, "Ni2": -1.08}, "mean_basin_volumes_Å3": {"Sc": 11.2, "Ni": 17.4}}, "ground_state": {"method": "r²SCAN", "program": "our DFT code", "energy_above_hull_meV_per_atom": 56, "magnetic_order": "none"}, "notes_on_the_results": {"notes": ["The remaining notes are on the crystal's structure and ground state.", "Another structure of this formula, one from Alexandria in space group Cmce, lies 5 meV per atom below the crystal."]}, "run_times": {"this_property": ["Our DFT code, r²SCAN single point with Bader charges (5 atoms, 1,152 k-points): 24 s on 4 vCPUs (Intel Xeon)."]}}